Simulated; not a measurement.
{"formula": "CsCuRhCl6", "space_group": "C2", "property": "magnetic ground state among collinear orders", "method": {"name": "r²SCAN+rVV10", "program": "dft", "known_error": "On insulators without a U in our tests, it told rightly whether a magnet has a net moment or is an antiferromagnet in 124 of 135, missed measured ordered moments by 0.4 μB on average, and gave an order to 9 of 22 that really have none. Its competing phases and elements may have used any of our builds. Put on one zero, their energies agreed within 0.13 meV per atom in nine of ten, but about one magnetic run in fifty ended in another state."}, "notes": ["The moments are spins alone, and a site's is that within a sphere whose radius is about 0.4 of its atom's shortest bond.", "A label such as Cl1 counts that element's sites, in the structure's order.", "r²SCAN binds monovalent Cu in halides too weakly against divalent Cu and the metal, by 0.3 to 0.5 eV for each Cu atom in our tests against measurement. So it makes the real CuCl, CuBr and CuI unstable, and halides with less Cu too stable.", "Without a U, the gap in r²SCAN+rVV10 of a compound with moments on an open d shell can be several times too narrow."], "caution": "Some of these results are doubtful; see the notes after them.", "structure": {"cell": {"a": 6.325, "b": 10.374, "c": 7.812, "beta": 92.05}, "sites": [["Cs", "2a", 0, 0, 0], ["Cu", "2b", 0, 0.6919, 0.5], ["Rh", "2b", 0, 0.358, 0.5], ["Cl", "4c", 0.1324, 0.5277, 0.6743], ["Cl", "4c", 0.1557, 0.2083, 0.6878], ["Cl", "4c", 0.1888, 0.8486, 0.6525]], "relaxed_in": "r²SCAN+rVV10", "starting_structure": "a calculated one from the Alexandria database"}, "values": {"magnetic_order": "ferromagnetic", "kind_of_order_is_decided_in_this_method": false, "net_moment_μB_per_formula_unit": 1.0, "magnetisation_T": 0.046, "site_moments_μB": {"Cu": 0.58, "Rh": 0.03, "Cl1": 0.07, "Cl3": 0.08}, "list_of_orders_from_another_structure_or_filling": [{"order": "spins opposed in 2/3 of the Cu–Cu pairs at 6.14 Å and all at 7.83 Å", "energy_meV_per_magnetic_atom": -34}, {"order": "spins opposed in 2/3 of the Cu–Cu pairs at 6.14 Å and none at 7.83 Å", "energy_meV_per_magnetic_atom": -34}, {"order": "parallel spins", "energy_meV_per_magnetic_atom": 0}, {"order": "spins opposed in none of the Cu–Cu pairs at 6.14 Å and all at 7.83 Å", "energy_meV_per_magnetic_atom": 2.2}]}, "ground_state": {"method": "r²SCAN+rVV10", "program": "dft", "energy_above_hull_meV_per_atom": 61}, "notes_on_the_results": {"notes": ["By their coarse meshes of k-points, the list's energies can be several meV off.", "The crystal's relaxation began in space group P312 with 9 atoms in the primitive cell, and didn't keep that symmetry.", "The magnetic order is undecided, since the lowest states are too close to rank with confidence. One of them has opposed spins and no net moment, and the values are for another.", "This is the lowest state found from 11 collinear starts. The list's distances and energies, per Cu, are from rougher runs with fewer k-points, on the structure to which parallel spins first relaxed. With the two compared states relaxed and with the full k-points, the best other state lies 0.1 meV per Cu higher. The list leaves out further states, from −22 up. In the list, the states at 0 and +2.2 are metals.", "Parallel spins gain 179 meV per Cu on leaving the crystal's symmetry, under which the electrons share a degenerate level's orbitals equally. That comes from filling some of those orbitals rather than others, together with the distortion, and mostly from the filling if the atoms hardly move.", "The list is from before parallel spins gained 179 meV per Cu, so its differences hold much of that gain, and aren't couplings of the spins."]}}